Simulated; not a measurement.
{"formula": "PuSbTe", "space_group": "P4/nmm", "property": "magnetic ground state among collinear orders", "method": {"name": "r²SCAN+rVV10", "program": "dft", "known_error": "On compounds of Ce, Yb and the actinides in our tests, it told rightly whether a magnet has a net moment or is an antiferromagnet in 29 of 41, and gave moments to 30 of 43 that have no magnetic order."}, "notes": ["The moments are spins alone, and a site's is that within a sphere whose radius is about 0.4 of its atom's shortest bond.", "The values with spin–orbit coupling rest on a further run, with no atom moved and the spins started along c. All the others leave it out.", "A partly filled 5f shell has several states in r²SCAN, and a calculation can end in one that is up to 0.1 eV per atom above the lowest, with another gap and another ranking of the magnetic orders. In our tests, r²SCAN's volumes for metals with moments on plutonium ran from 6% too small to 10% too large.", "The moments on plutonium are the spins alone, without the orbital moment, which opposes the spin and is usually as large or larger. The real moments on plutonium, and their order, may be quite different, and in many such metals they vanish. With five 5f electrons plutonium's real moment is about 1 μB at most, and with six it is zero, so a larger spin here doesn't mean a larger real moment.", "DFT can miss strong correlation in the 5f bands of plutonium, so the real states at the Fermi level may be quite different.", "r²SCAN+rVV10 can give a metal moments that are too large, or that the real one lacks, and can choose the wrong order."], "caution": "Some of these results are doubtful; see the notes after them.", "values": {"magnetic_order": "antiferromagnetic", "kind_of_order_is_decided_in_this_method": true, "net_moment_μB_per_formula_unit": 0.0, "site_moments_μB": {"Pu": [4.97, -4.97], "Te": [0.13, -0.13]}, "with_spin_orbit": {"sizes_of_spin_moments_μB": {"Pu": 4.77}}, "without_it_on_the_same_k_points": {"sizes_of_spin_moments_μB": {"Pu": 4.96}}, "list_of_orders": [{"order": "the ground state's order (spins opposed in none of the Pu–Pu pairs at 4.32 Å, none at 5.11 Å, all at 5.97 Å and none at 6.11 Å)", "energy_meV_per_magnetic_atom": -20}, {"order": "spins opposed in none of the Pu–Pu pairs at 4.32 Å, all at 5.11 Å, all at 5.97 Å and none at 6.11 Å", "energy_meV_per_magnetic_atom": -19.2}, {"order": "spins opposed in none of the Pu–Pu pairs at 4.32 Å, all at 5.11 Å, none at 5.97 Å and none at 6.11 Å", "energy_meV_per_magnetic_atom": -8.6}, {"order": "parallel spins", "energy_meV_per_magnetic_atom": 0}, {"order": "spins opposed in half of the Pu–Pu pairs at 4.32 Å, half at 5.11 Å, half at 5.97 Å and all at 6.11 Å", "energy_meV_per_magnetic_atom": 10.2}]}, "structure": {"origin_choice": 2, "cell": {"a": 4.324, "c": 9.202}, "sites": [["Pu", "2c", 0.25, 0.25, 0.2778], ["Sb", "2a", 0.75, 0.25, 0], ["Te", "2c", 0.25, 0.25, 0.6337]], "relaxed_in": "r²SCAN+rVV10", "starting_structure": "a calculated one from the Materials Project"}, "ground_state": {"method": "r²SCAN+rVV10", "program": "dft", "energy_above_hull_meV_per_atom": 0}, "notes_on_the_results": {"notes": ["By their coarse meshes of k-points, the list's energies can be several meV off.", "Spins are parallel out to 5.11 Å, and opposed in all of the Pu–Pu pairs at 5.96 Å and in none at 6.12 Å. The spins form (001) layers 4.1 to 5.1 Å apart, two up and two down. The pairs that Te bridges at over 140° are Pu–Te–Pu at 6.12 Å (150°), all parallel.", "This is the lowest state found from six collinear starts. The list's distances and energies, per Pu, are from rougher runs with fewer k-points, on the structure relaxed from parallel spins. With the two compared states relaxed and with the full k-points, this state lies 17.1 meV per Pu below parallel spins. The list leaves out further states, from +9.8 up."]}}